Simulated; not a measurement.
{"formula": "La3RhPd2In3", "space_group": "P-62m", "property": "optical response and colour of a metal", "method": {"name": "r²SCAN", "program": "dft", "known_error": "In our tests on 21 metals, its reflectance near 633 nm missed the measured one by 4 percentage points in the median, but by 19 to 28 in copper, TiN and AuAl₂, and in an earlier test by 38 in VN."}, "notes": ["The spectrum is that of independent particles, without local fields or spin–orbit coupling. The free electrons' damping isn't calculated, but taken as 0.1 eV. The transitions between bands are smeared by 0.1 eV, and their lifetimes, which would smooth peaks and dips, are left out.", "A reflectance is a flat surface's at normal incidence, and the colour is that of its mirror reflection in daylight. They and ε are means over polarisations. The film is free-standing and has that mean ε, and the sunlight is AM1.5G. The sphere is far smaller than the wavelength, and a value for a range is a mean over photon energy. The dip is the lowest clear local minimum from 390 to 750 nm, and its place is only rough.", "r²SCAN misplaces the f levels of La, so the transitions from or to them are unreliable.", "The lowest plasmon is taken as the first energy at which ε₁ rises through zero with an ε₂ under 2, or under 5 if that zero is sharp. The strongest peak of energy loss can lie far higher. Over 8 eV ε₁ often grazes zero, so the plasmon can be many eV wide, and another zero could have counted. Its energy hasn't been tested against measurement."], "structure": {"cell": {"a": 7.705, "c": 4.192}, "sites": [["La", "3f", 0.4092, 0, 0], ["Rh", "1a", 0, 0, 0], ["Pd", "2d", "1/3", "2/3", 0.5], ["In", "3g", 0.7586, 0, 0.5]], "relaxed_in": "r²SCAN", "starting_structure": "a calculated one from the Open Quantum Materials Database"}, "values": {"unscreened_plasma_energy_of_free_electrons_eV": 3.42, "least_unscreened_plasma_energy_over_polarisations_eV": 3.18, "polarisation_of_plasmon_and_onset": "along c", "lowest_plasmon_eV": 11.99, "interband_onset_eV": null, "reflectance_percent": {"450 nm": 47, "550 nm": 48, "633 nm": 50, "650 nm": 51}, "permittivity_at_633_nm": {"ε1": -0.8, "ε2": 14}, "dip_in_reflectance": {"wavelength_nm": 420, "reflectance_percent": 43}, "interband_ε2": {"0.5 eV": 86, "0.75 eV": 38, "1 eV": 29, "1.25 eV": 23, "1.5 eV": 17, "2 eV": 14, "3 eV": 11, "5 eV": 7.7}, "plasmonic_quality_−ε1/ε2_at_633_nm": 0.06, "colour_CIELAB": {"L*": 75, "a*": 0, "b*": 0, "C*": 1}, "sunlight_absorbed_by_an_opaque_piece_percent": 44, "daylight_through_a_10_nm_film_percent": 30, "width_of_hyperbolic_range_eV": 0.0, "absorption_of_a_small_sphere_in_water_um2_per_um3": {"400 to 700 nm": 18, "700 to 1350 nm": 6.9}, "mean_interband_ε2_from_800_to_2500_nm": 33}, "ground_state": {"method": "r²SCAN", "program": "dft", "energy_above_hull_meV_per_atom": 5, "magnetic_order": "none"}, "notes_on_the_results": {"notes": ["The free electrons' plasma energy is 3.42 eV (3.2 across c and 3.9 along c). The plasmon is given for light polarised along c, where the crystal conducts best. That polarisation's ε₁ first rises through zero at 1.39 eV, but with an ε₂ of 17 that is too damped to count as a plasmon. The lowest zero that is sharp, or has little loss, is the plasmon at 11.99 eV.", "For light polarised along c, the ε₂ of the transitions between bands is already over 1 at 0.3 eV, the lowest energy that is looked at, so no onset is given. A clear window, in which it stays under 1 just above the plasmon, is looked for only where the plasmon lies under 5 eV.", "At 633 nm, by axis, ε is 0.59 + 14i across c and −3.6 + 14i along c. Depending on the polarisation, it reflects 48% across c and 53% along c, a contrast of 6 points by the unrounded values.", "The absorption of a small sphere of it in water has no strong, clear peak between 0.5 and 5 eV, but rises to 68 μm² per μm³ by 5 eV. The sphere's plasmon needs ε₁ near −3.5 and a small ε₂.", "From 2.24 eV to 2.65 eV, ε₁ is negative for one polarisation and positive for another, and that is the widest of several such stretches. But to count as hyperbolic it has to be larger in size than ε₂ in both, and no such range is 0.05 eV wide. Within that stretch it comes nearest at 2.55 eV, where ε is −2.2 + 15i across c and 2.3 + 16i along c."]}, "run_times": {"this_property": ["r²SCAN single point with independent-particle optics (9 atoms, 396 k-points, 176 bands, k·p interpolation between the k-points): 2.3 min on 4 vCPUs (AMD EPYC)."]}}